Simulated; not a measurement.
{"series": "Ions by the loss of F from SiHFₙ, in the gas", "what_changes": "the number of F ligands, n", "about": "These values are gathered from the members' own records, and the series may have further members that aren't given here. A pair of members is compared in the methods that have both. The methods disagree on it if two put it in opposite orders, each by more than any stated margin, and it's otherwise too close to tell if one is within that margin. Signs are counted likewise. A percentage is null where the mean size is within the margin. Agreement between methods doesn't show that they're right.", "quantities": [{"quantity": "the threshold at 0 K of dissociative attachment, with the electron on what is lost, in eV", "methods_and_checks": ["A threshold is the least energy that an electron has to bring for the parts at rest, with no barrier or resonance calculated, and a negative one means that the step gives out energy. Single points in PySCF, in a triple-zeta basis with diffuse functions (quadruple zeta for CCSD(T)), on ωB97X-D3(BJ) structures, with a shared spin–orbit shift and, unless the value is vertical, zero-point energy. A member may never have been made. Each ion has the lowest form that any start reached. Other isomers weren't searched for, and may lie lower. Thresholds of attachment aren't checked against measurements."], "members": [{"member": "e⁻ + SiHF → SiH + F⁻", "ωB97M-V": 2.88, "PBE0-D3(BJ)": 2.73, "r²SCAN-D4": 2.76, "B2GP-PLYP-D3(BJ)": 2.75, "CCSD(T)": 2.82}, {"member": "e⁻ + SiHF2 → SiHF + F⁻", "ωB97M-V": 1.71, "PBE0-D3(BJ)": 2.01, "r²SCAN-D4": 2.21, "B2GP-PLYP-D3(BJ)": 1.89, "CCSD(T)": 1.84}, {"member": "e⁻ + SiHF3 → SiHF2 + F⁻", "ωB97M-V": 3.66, "PBE0-D3(BJ)": 3.5, "r²SCAN-D4": 3.54, "B2GP-PLYP-D3(BJ)": 3.59, "CCSD(T)": 3.72}], "agreement": {"margin": 0.05, "all methods": {"on_each_member's_sign": {"agree": 3, "disagree": 0}, "on_each_pair's_order": {"agree": 3, "disagree": 0}}, "PBE0-D3(BJ) against ωB97M-V": {"on_each_member's_sign": {"agree": 3, "disagree": 0}, "on_each_pair's_order": {"agree": 3, "disagree": 0}, "mean_difference": -0.00333, "mean_absolute_difference_as_percent_of_the_mean_size": 7.4, "mean_absolute_difference_in_changes_between_members_as_percent_of_their_mean_size": 23.6}, "r²SCAN-D4 against ωB97M-V": {"on_each_member's_sign": {"agree": 3, "disagree": 0}, "on_each_pair's_order": {"agree": 3, "disagree": 0}, "mean_difference": 0.0867, "mean_absolute_difference_as_percent_of_the_mean_size": 9.0, "mean_absolute_difference_in_changes_between_members_as_percent_of_their_mean_size": 31.8}, "B2GP-PLYP-D3(BJ) against ωB97M-V": {"on_each_member's_sign": {"agree": 3, "disagree": 0}, "on_each_pair's_order": {"agree": 3, "disagree": 0}, "mean_difference": -0.00667, "mean_absolute_difference_as_percent_of_the_mean_size": 4.6, "mean_absolute_difference_in_changes_between_members_as_percent_of_their_mean_size": 15.9}, "CCSD(T) against ωB97M-V": {"on_each_member's_sign": {"agree": 3, "disagree": 0}, "on_each_pair's_order": {"agree": 3, "disagree": 0}, "mean_difference": 0.0433, "mean_absolute_difference_as_percent_of_the_mean_size": 3.0, "mean_absolute_difference_in_changes_between_members_as_percent_of_their_mean_size": 9.7}}}, {"quantity": "the threshold at 0 K of dissociative ionisation, in eV", "methods_and_checks": ["A threshold is the least energy that an electron has to bring for the parts at rest, with no barrier or resonance calculated, and a negative one means that the step gives out energy. Single points in PySCF, in a triple-zeta basis with diffuse functions (quadruple zeta for CCSD(T)), on ωB97X-D3(BJ) structures, with a shared spin–orbit shift and, unless the value is vertical, zero-point energy. A member may never have been made. Each ion has the lowest form that any start reached. Other isomers weren't searched for, and may lie lower. The check that follows covers only the members that are marked as within it. On 16 measured thresholds of dissociative ionisation (of halomethanes, three hydrides and three carbonyls), ωB97M-V is off by a mean of 0.25 eV (2.1%), which passes the limit of 3% that was set beforehand, as do its trends."], "members": [{"member": "e⁻ + SiHF → SiH⁺ + F + 2 e⁻", "ωB97M-V": 13.95, "PBE0-D3(BJ)": 14.03, "r²SCAN-D4": 14.26, "B2GP-PLYP-D3(BJ)": 13.97, "CCSD(T)": 14.08}, {"member": "e⁻ + SiHF2 → SiHF⁺ + F + 2 e⁻", "ωB97M-V": 14.49, "PBE0-D3(BJ)": 14.55, "r²SCAN-D4": 14.71, "B2GP-PLYP-D3(BJ)": 14.57, "CCSD(T)": 14.68}, {"member": "e⁻ + SiHF3 → SiHF2⁺ + F + 2 e⁻", "ωB97M-V": 15.27, "PBE0-D3(BJ)": 15.23, "r²SCAN-D4": 15.37, "B2GP-PLYP-D3(BJ)": 15.3, "CCSD(T)": 15.41}], "agreement": {"margin": 0.05, "all methods": {"on_each_member's_sign": {"agree": 3, "disagree": 0}, "on_each_pair's_order": {"agree": 3, "disagree": 0}}, "PBE0-D3(BJ) against ωB97M-V": {"on_each_member's_sign": {"agree": 3, "disagree": 0}, "on_each_pair's_order": {"agree": 3, "disagree": 0}, "mean_difference": 0.0333, "mean_absolute_difference_as_percent_of_the_mean_size": 0.4, "mean_absolute_difference_in_changes_between_members_as_percent_of_their_mean_size": 9.1}, "r²SCAN-D4 against ωB97M-V": {"on_each_member's_sign": {"agree": 3, "disagree": 0}, "on_each_pair's_order": {"agree": 3, "disagree": 0}, "mean_difference": 0.21, "mean_absolute_difference_as_percent_of_the_mean_size": 1.4, "mean_absolute_difference_in_changes_between_members_as_percent_of_their_mean_size": 15.9}, "B2GP-PLYP-D3(BJ) against ωB97M-V": {"on_each_member's_sign": {"agree": 3, "disagree": 0}, "on_each_pair's_order": {"agree": 3, "disagree": 0}, "mean_difference": 0.0433, "mean_absolute_difference_as_percent_of_the_mean_size": 0.3, "mean_absolute_difference_in_changes_between_members_as_percent_of_their_mean_size": 4.5}, "CCSD(T) against ωB97M-V": {"on_each_member's_sign": {"agree": 3, "disagree": 0}, "on_each_pair's_order": {"agree": 3, "disagree": 0}, "mean_difference": 0.153, "mean_absolute_difference_as_percent_of_the_mean_size": 1.1, "mean_absolute_difference_in_changes_between_members_as_percent_of_their_mean_size": 4.5}}}, {"quantity": "the threshold at 0 K of dissociative attachment, with the electron on what remains, in eV", "methods_and_checks": ["A threshold is the least energy that an electron has to bring for the parts at rest, with no barrier or resonance calculated, and a negative one means that the step gives out energy. Single points in PySCF, in a triple-zeta basis with diffuse functions (quadruple zeta for CCSD(T)), on ωB97X-D3(BJ) structures, with a shared spin–orbit shift and, unless the value is vertical, zero-point energy. A member may never have been made. Each ion has the lowest form that any start reached. Other isomers weren't searched for, and may lie lower. Thresholds of attachment aren't checked against measurements."], "members": [{"member": "e⁻ + SiHF → SiH⁻ + F", "ωB97M-V": 5.09, "PBE0-D3(BJ)": 4.61, "r²SCAN-D4": 4.59, "B2GP-PLYP-D3(BJ)": 4.96, "CCSD(T)": 4.91}, {"member": "e⁻ + SiHF2 → SiHF⁻ + F", "ωB97M-V": 4.42, "PBE0-D3(BJ)": 4.35, "r²SCAN-D4": 4.53, "B2GP-PLYP-D3(BJ)": 4.56, "CCSD(T)": 4.51}, {"member": "e⁻ + SiHF3 → SiHF2⁻ + F", "ωB97M-V": 5.18, "PBE0-D3(BJ)": 5.11, "r²SCAN-D4": 5.31, "B2GP-PLYP-D3(BJ)": 5.34, "CCSD(T)": 5.36}], "agreement": {"margin": 0.05, "all methods": {"on_each_member's_sign": {"agree": 3, "disagree": 0}, "on_each_pair's_order": {"agree": 3, "disagree": 0}}, "PBE0-D3(BJ) against ωB97M-V": {"on_each_member's_sign": {"agree": 3, "disagree": 0}, "on_each_pair's_order": {"agree": 3, "disagree": 0}, "mean_difference": -0.207, "mean_absolute_difference_as_percent_of_the_mean_size": 4.2, "mean_absolute_difference_in_changes_between_members_as_percent_of_their_mean_size": 53.9}, "r²SCAN-D4 against ωB97M-V": {"on_each_member's_sign": {"agree": 3, "disagree": 0}, "on_each_pair's_order": {"agree": 3, "disagree": 0}, "mean_difference": -0.0867, "mean_absolute_difference_as_percent_of_the_mean_size": 5.0, "mean_absolute_difference_in_changes_between_members_as_percent_of_their_mean_size": 82.9}, "B2GP-PLYP-D3(BJ) against ωB97M-V": {"on_each_member's_sign": {"agree": 3, "disagree": 0}, "on_each_pair's_order": {"agree": 3, "disagree": 0}, "mean_difference": 0.0567, "mean_absolute_difference_as_percent_of_the_mean_size": 2.9, "mean_absolute_difference_in_changes_between_members_as_percent_of_their_mean_size": 38.2}, "CCSD(T) against ωB97M-V": {"on_each_member's_sign": {"agree": 3, "disagree": 0}, "on_each_pair's_order": {"agree": 3, "disagree": 0}, "mean_difference": 0.03, "mean_absolute_difference_as_percent_of_the_mean_size": 3.1, "mean_absolute_difference_in_changes_between_members_as_percent_of_their_mean_size": 47.4}}}]}